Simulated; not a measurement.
{"formula": "KNa2GdI6", "space_group": "C2", "property": "magnetic ground state among collinear orders", "method": {"name": "r²SCAN+rVV10", "program": "dft", "known_error": "On compounds whose moments are Gd's in our tests, it told rightly whether a magnet has a net moment or is an antiferromagnet in 74 of 88, and gave a net moment to 14 of the 68 antiferromagnets. Its competing phases and elements may have used any of our builds. Put on one zero, their energies agreed within 0.13 meV per atom in nine of ten, but about one magnetic run in fifty ended in another state."}, "notes": ["The moments are spins alone, and a site's is that within a sphere whose radius is about 0.4 of its atom's shortest bond.", "The values with spin–orbit coupling rest on a further run, with no atom moved and the spins started along c. All the others leave it out.", "The gap of a halide in r²SCAN+rVV10 is typically 25 to 35% too narrow, by our tests.", "With spin–orbit coupling a gap in r²SCAN+rVV10 is usually too narrow, so it needn't be nearer the real one than the gap without."], "caution": "Some of these results are doubtful; see the notes after them.", "values": {"magnetic_order": "ferromagnetic", "kind_of_order_is_decided_in_this_method": false, "net_moment_μB_per_formula_unit": 7.0, "magnetisation_T": 0.19, "site_moments_μB": {"Gd": 7.01}, "with_spin_orbit": {"sizes_of_spin_moments_μB": {"Gd": 6.98}, "net_spin_moment_μB_per_formula_unit": 6.98}, "without_it_on_the_same_k_points": {"sizes_of_spin_moments_μB": {"Gd": 7.01}, "net_spin_moment_μB_per_formula_unit": 7.0}}, "structure": {"cell": {"a": 7.781, "b": 13.53, "c": 8.424, "beta": 108.77}, "sites": [["K", "2a", 0, 0, 0], ["Na", "2b", 0, 0.159, 0.5], ["Na", "2b", 0, 0.4944, 0.5], ["Gd", "2b", 0, 0.8282, 0.5], ["I", "4c", 0.2421, 0.9871, 0.7228], ["I", "4c", 0.2362, 0.6689, 0.7232], ["I", "4c", 0.2453, 0.8252, 0.2785]], "relaxed_in": "r²SCAN+rVV10", "starting_structure": "a calculated one, made by putting other elements into a structure from the Materials Project or the Crystallography Open Database and relaxing it with the learned potential PET-OMat"}, "ground_state": {"method": "r²SCAN+rVV10", "program": "dft", "energy_above_hull_meV_per_atom": 21}, "notes_on_the_results": {"notes": ["The magnetic order is undecided, since the lowest states are too close to rank with confidence. One of them has opposed spins and no net moment, and the values are for another. The spins lie 7.8 Å or more apart and hardly couple, so they would be paramagnetic at all but the lowest temperatures.", "This is the lowest state found from six collinear starts. With the full k-points, and relaxed only where that promised a gain, the best other state, in which the share of Gd–Gd pairs that are opposed is all at 7.78 Å, half at 7.80 Å and none at 8.42 Å, lies within 0.1 meV per Gd of it."]}}